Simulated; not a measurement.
{"material": "Pm-3m LaAlO₃(110), distorted by relaxation, on Fm-3m Pt(110)", "what": "A dielectric film's permittivity, and the inverse capacitance of its ideal interface, calculated in r²SCAN+rVV10", "check_against_measurements": "The interface capacitance from this method failed its check against measurements, so it is only an ideal, abrupt interface's and shouldn't be taken for a real device's. On six measured capacitors it did worse than guessing, being about 60 m²/F too low for two of amorphous Al₂O₃, for which sapphire stood in, and from 7 too low to 9 too high for the others. The permittivities were far better than guessing, but also missed the bars that were set beforehand: the static one through a few crystals with soft modes, and the electronic one narrowly.", "cell": {"method": "Both lattices are from r²SCAN+rVV10 in VASP, and the electrode is strained to fit the film. This is the pair's smallest fit, whose faces needn't be those that would grow. The learned potential PET-MAD, with D3's dispersion, relaxed 32 placings and chose the endings and how the two lie. r²SCAN+rVV10 in our DFT code then relaxed the stack to 0.01 eV/Å, within any symmetry that it nearly had, and with the electrode's last 3 Å held where that potential left it. The DFT runs have no spin. It wasn't searched for unstable modes, and nothing tests whether the two would react.", "film": {"bulk_lattice_lengths_A": [3.775, 3.775, 3.775], "atoms": 40, "thickness_between_outer_atoms_A": 20.7, "plane_at_the_interface_before_relaxing": "1 O"}, "electrode": {"bulk_lattice_lengths_A": [3.935, 3.935, 3.935], "atoms": 14, "thickness_between_outer_atoms_A": 8.8, "plane_at_the_interface_before_relaxing": "2 Pt", "strain_in_the_plane": "−4.1% and −4.1%"}, "shortest_distance_across": "1.98 Å, from the electrode's Pt to the film's O"}, "warnings": ["Some of these results are doubtful; see the notes after them."], "definitions": "The permittivity is along the film's normal. For a film of thickness t, 1/C per area is t/(ε ε₀) plus this one interface's inverse capacitance, and a capacitor's other interface adds its own. t counts from where the film would begin if all its atoms had the density of its middle, and each Å by which that plane is moved into the film adds 11.29/ε m²/F. A negative value only means that the film acts thinner than t. The added oxide thickness is the same quantity in Å of SiO₂. The electrode's imperfect screening is included. A small part of that, the Fermi level's rise within its bands, was worked out from its levels outside the program. Here t counts from 1.42 Å above the electrode's highest atom. Our DFT code's own output counts t from the input's dielectric_boundary, midway between the two sides, and lacks that small part, so it prints another value.", "with_relaxed_ions": {"method": "r²SCAN+rVV10, on 7×5 k-points with 0.15 eV of Gaussian smearing. A charged sheet over the film draws in 3×10¹² electrons per cm², and the values come from a straight line through the potential's change in the film. The ions relax in its field, at 0 K, with the film free along its normal and in shear but clamped in its plane. Constant forces cancel those that the first relaxation left.", "program": "Our DFT code (PAW, 500 eV)", "known_error": "The permittivity was a median of 4% from measurements at room temperature, on 39 crystals, but four of the five measured above 30 came out 18 to 110% too high. The inverse capacitance failed its check, and in trials on about 40 stacks a thicker film, a tighter relaxation or an electrode's finer k-mesh moved it by up to 0.8 m²/F, but for one that then fell into another structure.", "warnings": ["Some of these results are doubtful; see the notes after them."], "errors_from_the_lines_bend_and_any_leak_alone": {"permittivity": 0.3, "inverse_capacitance_m2_per_F": 0.05}, "static_permittivity": 29.7, "inverse_interface_capacitance_m2_per_F": 0.1, "added_oxide_thickness_A": 0.0, "notes_on_the_results": {"warnings": ["The gate stack's results may be inaccurate because the permittivity varies by 1.1% near the middle of the film. Use a thicker film of one material."]}}, "with_frozen_ions": {"method": "r²SCAN+rVV10, on 7×5 k-points with 0.15 eV of Gaussian smearing. A charged sheet over the film draws in 3×10¹² electrons per cm², and the values come from a straight line through the potential's change in the film. The ions are frozen.", "program": "Our DFT code (PAW, 500 eV)", "known_error": "The permittivity was 5% too high on average, against 36 measured crystals. This inverse capacitance wasn't compared with measurements. A k-mesh twice as fine moved it by up to 0.3 m²/F on ten electrodes. VASP repeated it within 0.5 on five of the six stacks that had a value in both codes.", "errors_from_the_lines_bend_and_any_leak_alone": {"permittivity": 0.006, "inverse_capacitance_m2_per_F": 0.04}, "electronic_permittivity": 4.47, "inverse_interface_capacitance_m2_per_F": 0.4, "added_oxide_thickness_A": 0.1}, "bulk_crystal": {"method": "The dielectric response of the film's bulk crystal in r²SCAN+rVV10, along the film's normal, at 0 K and in a fixed cell", "program": "our DFT code", "known_error": "Against measurements, the electronic value was 5% too high on average (41 crystals). The static one was a median of 5% off (43), but up to 60% too high where a mode is soft, and over three times too high in rutile.", "pressure_at_this_lattice_GPa": 0.5, "static_permittivity": 29.5, "electronic_permittivity": 4.48}, "structure": {"about": "As relaxed above. The first 40 atoms are the film's.", "cell_in_the_plane_A": [[3.775, 0.0], [0.0, 5.338]], "symbols": "O La Al O O O La Al O O O La Al O O O La Al O O O La Al O O O La Al O O O La Al O O O La Al O O Pt Pt Pt Pt Pt Pt Pt Pt Pt Pt Pt Pt Pt Pt", "positions_A": "1.89 1.65 37.31; 0.00 2.63 36.38; 1.89 0.17 36.24; 0.00 5.22 36.40; 1.89 3.95 35.14; 1.89 1.22 34.77; 3.77 5.32 33.61; 1.89 2.69 33.64; 0.00 2.70 33.64; 1.89 1.44 32.19; 1.89 4.10 32.38; 0.00 2.68 30.95; 1.89 5.36 30.95; 0.00 5.34 30.96; 1.89 3.96 29.68; 1.89 1.29 29.55; 0.00 0.01 28.27; 1.89 2.68 28.28; 0.00 2.68 28.28; 1.89 1.39 26.89; 1.89 4.06 26.99; 0.00 2.68 25.60; 1.89 0.01 25.60; 0.00 0.01 25.60; 1.89 3.96 24.33; 1.89 1.29 24.20; 0.00 0.01 22.93; 1.89 2.68 22.93; 0.00 2.67 22.93; 1.89 1.42 21.50; 1.89 4.10 21.68; 3.77 2.67 20.27; 1.89 5.34 20.25; 0.00 0.03 20.24; 1.89 3.87 19.09; 1.89 1.21 18.75; 3.77 0.06 17.50; 1.89 2.73 17.66; 0.00 2.58 17.61; 1.89 4.25 16.64; 1.89 4.28 6.00; 0.00 2.95 7.37; 1.89 1.62 8.91; 3.77 2.96 10.40; 1.89 1.62 11.87; 3.77 2.91 13.40; 1.89 1.60 14.85; 1.89 1.61 6.00; 0.00 0.28 7.37; 1.89 4.29 8.91; 3.77 0.28 10.41; 1.89 4.29 11.94; 3.77 0.31 13.41; 1.89 4.26 14.67"}, "notes_on_the_results": {"warnings": ["In the film's middle, bonds have changed by 0.04 Å rms and the spacing by +0.2%. So it is no longer quite the named crystal."]}, "run_times": ["structure search with the learned potential PET-MAD and D3 (54 atoms): 107 s on 16 vCPUs (Intel Xeon).", "r²SCAN+rVV10 relaxation of the stack in our DFT code (54 atoms): 150 s on 16 vCPUs (AMD EPYC).", "r²SCAN+rVV10 gating of the stack with frozen ions in our DFT code (54 atoms): 177 s on 16 vCPUs (AMD EPYC).", "r²SCAN+rVV10 gating of the stack with relaxed ions in our DFT code (54 atoms): 1,538 s on 16 vCPUs (AMD EPYC).", "r²SCAN+rVV10 dielectric response of the bulk crystal in our DFT code (5 atoms): 20 s on 16 vCPUs (AMD EPYC)."]}